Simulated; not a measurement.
{"formula": "Sc3CuSe", "space_group": "Cmcm", "property": "plasma frequency and Fermi velocity", "method": {"name": "r²SCAN", "program": "The DFT code and BoltzTraP2 26.3.1", "known_error": "In our tests on 28 metals, its plasma frequencies missed the measured ones by 13% in the median and were mostly too high, most of all in the magnets Fe and FeSn, at 1.7 and 2.6 times the measured."}, "notes": ["BoltzTraP2 interpolated the bands from 171 irreducible k-points. The sums over the Fermi surface are at 300 K, without spin–orbit coupling. The plasma frequency is Drude's, unscreened. All electrons are taken to have one mean free path λ, which isn't calculated. Correlations that make electrons heavier are left out.", "These are the figures of the magnetic order that is given, and can change much with that order."], "caution": "The crystal's structure or ground state is in some doubt; see the notes after the results.", "structure": {"cell": {"a": 3.624, "b": 11.936, "c": 9.633}, "sites": [["Sc", "4c", 0, 0.085, 0.25], ["Sc", "8f", 0, 0.3481, 0.0783], ["Cu", "4c", 0, 0.748, 0.25], ["Se", "4a", 0, 0, 0]], "relaxed_in": "r²SCAN", "starting_structure": "a calculated one from the Open Quantum Materials Database"}, "values": {"plasma_frequency_eV": 2.47, "rms_fermi_velocity_1e5_m_per_s": 2.96, "resistivity_times_mean_free_path_1e-16_ohm_m2": 25.4, "lowest_plasma_frequency_eV": 1.95, "highest_plasma_frequency_eV": 3.21, "resistivity_times_mean_free_path_along_best_axis_1e-16_ohm_m2": 15.8, "resistivity_times_mean_free_path_along_worst_axis_1e-16_ohm_m2": 36.7}, "ground_state": {"method": "r²SCAN", "program": "dft", "energy_above_hull_meV_per_atom": 87, "magnetic_order": "antiferromagnetic"}, "notes_on_the_results": {"notes": ["The plasma frequency is 3.21 eV along a, 2.04 along b and 1.95 along c, with a root mean square of 2.47. On their own k-mesh, these sums have 0.55 states per eV and atom at the Fermi level.", "The resistivity times λ is 15.8 × 10⁻¹⁶ Ω m² along a, 36.3 along b and 36.7 along c, with a harmonic mean of 25.4.", "The remaining notes are on the crystal's structure and ground state.", "Only some starts reach its moments, and DFT often gives such a metal moments that the real one lacks, so this one's may not be real."]}, "run_times": {"this_property": ["r²SCAN single point with band energies, 3 runs (10 atoms, 432 k-points, spin-polarised): from 55 s (bands at 171 k-points) to 2.4 min (bands at 320 k-points) on 16 vCPUs, summing to 4.3 min.", "BoltzTraP2, band interpolation and Boltzmann transport, 2 runs (10 atoms, 14 bands): 4 s (88 irreducible k-points) and 4 s (171 irreducible k-points) on 4 vCPUs (Intel Xeon).", "Together these used 69 vCPU-minutes."]}}